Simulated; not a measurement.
{"formula": "Ag(HF2)F3", "space_group": "P-1", "property": "relaxed structure and formation energy", "method": {"name": "r²SCAN+rVV10", "program": "dft", "known_error": "On layered crystals in our tests, it missed measured formation enthalpies by 0.08 eV per atom and volumes by 1.9% on average; but in 131 F-rich crystals, r²SCAN+rVV10, mostly without a U, made every volume smaller than the measured one, by 6% on average. Its competing phases and elements may have used any of our builds. Put on one zero, their energies agreed within 0.13 meV per atom in nine of ten, but about one magnetic run in fifty ended in another state."}, "notes": ["The hull is built from a list of measured and predicted phases of these elements, in the same method. Most of those were relaxed by a learned potential and then loosely by DFT, which in a few left the potential's cell as it was.", "In our tests the cohesive energies of 22 transition metals missed by 0.4 eV per atom on average, and a compound carries its elements' errors in proportion.", "A label such as F1 counts that element's sites, in the structure's order.", "The formation energy is relative to fcc Ag, H₂ molecules and F₂ molecules.", "Our list of phases has no other structure of this formula, so none was compared.", "Its gap is called direct or indirect in the zone of the magnetic cell, which is twice as large as the crystal's primitive cell and folds its bands.", "r²SCAN+rVV10 can choose the wrong magnetic order, or give one to a crystal that really has none."], "caution": "Some of these results are doubtful; see the notes after them.", "structure": {"cell": {"a": 4.088, "b": 4.677, "c": 5.245, "alpha": 91.58, "beta": 110.59, "gamma": 114.69}, "sites": [["Ag", "1a", 0, 0, 0], ["H", "1b", 0, 0, 0.5], ["F", "1d", 0.5, 0, 0], ["F", "2i", 0.0791, 0.8674, 0.364], ["F", "2i", 0.2914, 0.4267, 0.2014]], "relaxed_in": "r²SCAN+rVV10", "before_relaxation": {"source": "a calculated one from the Alexandria database", "space_group": "P-1", "cell": {"a": 4.171, "b": 5.258, "c": 5.44, "alpha": 99.73, "beta": 103.18, "gamma": 112.9}, "sites": [["Ag", "1a", 0, 0, 0], ["H", "1b", 0, 0, 0.5], ["F", "1d", 0.5, 0, 0], ["F", "2i", 0.0157, 0.8549, 0.3228], ["F", "2i", 0.2502, 0.3867, 0.2339]]}}, "values": {"formation_energy_eV_per_atom": -1.122, "energy_above_hull_meV_per_atom": 43, "cohesive_energy_eV_per_atom": 2.54, "band_gap_eV": 0.36, "gap_is_direct": false, "least_direct_gap_eV": 0.41, "density_g_per_cm3": 4.06, "volume_Å3_per_atom": 11.92, "magnetic_order": "antiferromagnetic", "kind_of_order_is_decided_in_this_method": true, "net_moment_μB_per_formula_unit": 0.0, "dimensions_of_bonding": 2, "is_polar": false, "nearest_neighbours_Å": {"H–F": 1.14, "Ag–F": 1.88}, "neighbours": {"Ag": "6 F (2 at 1.88, 2 at 1.98 and 2 at 2.04 Å) [AgF₆ octahedron, angles 87 to 93°]", "H": "2 F at 1.14 Å (180° apart)", "F1": "2 Ag at 2.04 Å (180° apart)", "F2": "1 H at 1.14 Å and 1 Ag at 1.98 Å", "F3": "1 Ag at 1.88 Å"}, "lowest_mixture_of_other_formulas": [{"formula": "AgF3", "space_group": "P6_122", "share_of_atoms": 0.571, "formation_energy_eV_per_atom": -1.177, "structure_is_from": "the Materials Project"}, {"formula": "HF", "space_group": "Cmc2_1", "share_of_atoms": 0.286, "formation_energy_eV_per_atom": -1.678, "structure_is_from": "our own calculations"}, {"formula": "F2", "space_group": "Cmce", "share_of_atoms": 0.143, "formation_energy_eV_per_atom": -0.092, "structure_is_from": "the Materials Project"}], "energy_above_that_mixture_meV_per_atom": 43}, "notes_on_the_results": {"notes": ["DFT reaches this structure both by itself and after a learned potential has taken the relaxation's first steps. No distortion of lower symmetry was looked for, except any that an order of spins or orbitals brings, so the crystal may be unstable against one.", "Through its 6 F, Ag shares corners with 2 Ag (Ag–F–Ag 180°).", "The strongest bonds, judged by their lengths, form layers, and the shortest contact between those is F–F at 2.77 Å.", "In r²SCAN+rVV10, a gap as narrow as this crystal's is often half the real one, or less."]}, "run_times": {"relaxation_and_ground_state": ["The learned potential PET-MAD, first guess at the structure, which DFT may not use (7 atoms): 15 s on 4 vCPUs (AMD EPYC).", "r²SCAN+rVV10 single point, 8 runs (7 atoms): from 7 s (210 k-points, light settings) to 13 s (240 k-points, light settings) on 4 vCPUs (Intel Xeon), summing to 81 s.", "r²SCAN+rVV10 single point, 15 runs (spin-polarised, light settings): from 4 s (14 atoms, 120 k-points) to 14 s (14 atoms, 126 k-points) on 16 vCPUs, summing to 2.1 min.", "r²SCAN+rVV10 relaxation, 9 runs: from 6 s (7 atoms, 210 k-points, 6 steps) to 89 s (7 atoms, 1,170 k-points, 8 steps) on 16 vCPUs, summing to 5.3 min.", "r²SCAN+rVV10 single point with band energies, 4 runs (14 atoms, 600 k-points, spin-polarised): from 29 s (bands at 15 k-points) to 85 s (bands at 400 k-points) on 16 vCPUs (Intel Xeon), summing to 3.2 min.", "Together these used 2.9 vCPU-hours."]}}